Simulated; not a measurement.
{"formula": "Li4RhF7", "space_group": "F-43m", "property": "effective masses", "method": {"name": "r²SCAN without spin–orbit coupling or phonons, as the bare bands' conductivity masses, averaged over each edge's carriers at 300 K", "program": "The DFT code and BoltzTraP2 26.3.1"}, "notes": ["The distance to the next band is the least at one k-point, among the states within 0.1 eV of the edge.", "Spin–orbit coupling splits a degenerate valence top, and in our tests on nine cubic crystals made the holes' density-of-states mass 1.8 times lighter.", "The remaining notes are on the crystal's structure and ground state.", "In our tests on compounds of Rh, Ir, Pd, Pt or Au with oxygen or a halogen, the gap in r²SCAN was typically 30 to 50% narrower than HSE06's, which may itself be too wide."], "caution": "Some of these results are doubtful; see the notes after them.", "structure": {"cell": {"a": 8.324}, "sites": [["Li", "16e", 0.3729, 0.3729, 0.3729], ["Rh", "4a", 0, 0, 0], ["F", "4c", 0.25, 0.25, 0.25], ["F", "24f", 0.2399, 0, 0]], "relaxed_in": "r²SCAN", "starting_structure": "a calculated one, made by putting other elements into a structure from the Materials Project or the Crystallography Open Database and relaxing it with the learned potential PET-OMat"}, "values": {"electron_mass_mₑ": 1.8, "electron_density_of_states_mass_mₑ": 3.6, "effective_density_of_conduction_states_at_300_K_per_cm3": 1.7e+20, "conduction_bottom_at": "X", "distance_to_the_next_conduction_band_eV": 0.41, "hole_mass_mₑ": 15, "hole_density_of_states_mass_mₑ": 35, "effective_density_of_valence_states_at_300_K_per_cm3": 5.1e+21, "valence_top_at": "X", "distance_to_the_next_valence_band_eV": 0.0}, "ground_state": {"method": "r²SCAN", "program": "dft", "energy_above_hull_meV_per_atom": 36, "magnetic_order": "none"}, "notes_on_the_results": {"notes": ["Two bands meet at the valence top, to within 5 meV.", "The gap of these bands, 2.39 eV, is well under HSE06's with spin–orbit coupling, 4.19, but HSE06 can overstate the gaps of such compounds, so either may be the nearer."], "on_the_method": {"known_error": "We have no test on bands as narrow as its holes', whose masses depend strongly on the functional, and whose real carriers often hop as small polarons."}}, "run_times": {"this_property": ["r²SCAN single point with band energies, 4 runs (12 atoms, 4×4×4 k-mesh): from 7 s (bands at 20 k-points) to 24 s (bands at 87 k-points) on 4 vCPUs (Intel Xeon), summing to 50 s.", "r²SCAN single point with band energies, 2 runs (12 atoms, 4×4×4 k-mesh, bands at 320 k-points): 16 to 19 s each on 16 vCPUs (Intel Xeon).", "BoltzTraP2, band interpolation and Boltzmann transport (12 atoms, 5 bands, 122 irreducible k-points): 5 s on 4 vCPUs (AMD EPYC).", "Together these used 13 vCPU-minutes."]}}